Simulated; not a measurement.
{"formula": "PuRhAsH", "space_group": "P4/nmm", "property": "Bader charges", "method": {"name": "r²SCAN, with Bader's analysis of the density", "program": "our DFT code", "known_error": "In our tests on over 100 crystals, our DFT code's and VASP's mean charges of an element differed by 0.01 e in the median, and by about 0.3 e at most, in perchlorates, where our DFT code's match a calculation with all the electrons."}, "notes": ["A Bader charge is not an oxidation state: in a salt it's usually smaller, and in an alloy it also counts how the atoms share the space.", "Our own script averages the atoms' charges, and gives any maximum of the density on a bond between two like atoms of a non-metal or metalloid to those atoms.", "Electrons between the atoms, as in an electride, count as an atom's unless the density has a maximum there.", "The values leave out spin–orbit coupling.", "The remaining notes are on the crystal's structure and ground state.", "A partly filled 5f shell has several states in r²SCAN, and a calculation can end in one that is up to 0.1 eV per atom above the lowest, with another gap and another ranking of the magnetic orders. In our tests, r²SCAN's volumes for metals with moments on plutonium ran from 6% too small to 10% too large.", "The ground state's moments on plutonium are the spins alone, without the orbital moments that spin–orbit coupling brings. The real moments on plutonium, and their order, may be quite different, and in many such metals they vanish.", "DFT can miss strong correlation in the 5f bands of plutonium, so the real states at the Fermi level may be quite different.", "r²SCAN can give a metal moments that are too large, or that the real one lacks, and can choose the wrong order."], "structure": {"origin_choice": 2, "cell": {"a": 4.018, "c": 7.506}, "sites": [["Pu", "2c", 0.25, 0.25, 0.3441], ["Rh", "2a", 0.75, 0.25, 0], ["As", "2c", 0.25, 0.25, 0.8042], ["H", "2b", 0.75, 0.25, 0.5]], "relaxed_in": "r²SCAN", "starting_structure": "a calculated one from the Alexandria database"}, "values": {"mean_charges_e": {"Pu": 1.48, "Rh": -0.34, "As": -0.52, "H": -0.62}, "mean_basin_volumes_Å3": {"Pu": 19.4, "Rh": 16.4, "As": 18.3, "H": 6.5}}, "ground_state": {"method": "r²SCAN", "program": "our DFT code", "energy_above_hull_meV_per_atom": 0, "magnetic_order": "antiferromagnetic"}, "run_times": {"this_property": ["Our DFT code, r²SCAN single point with Bader charges (16 atoms, 432 k-points, spin-polarised): 1.9 min on 16 vCPUs (Intel Xeon)."]}}